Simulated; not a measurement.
{"material": "amorphous Si₆₁B₂₈Al₁₁ oxide", "nominal_atomic_percent": {"Al": 3.92, "B": 9.98, "O": 64.35, "Si": 21.75}, "how_its_cells_were_made": "The learned potential PET-MAD-S 1.6 cooled 6 melts of about 101 atoms (starting temperature 4300 to 4500 K) at 120 K/ps, with its pressure corrected to DFT's, to 45% of their starting temperature, and then to 300 K in a few ps. VASP, in r²SCAN+rVV10 without spin, then relaxed each glass's atoms and volume at 0 K. Springs kept the hot anions from pairing. So fast a quench leaves more disorder than a real glass has, and the composition may really crystallise or unmix.", "cell": "Number 3 of 6. One cell's values scatter about the glass's.", "atoms_in_the_cell": {"Al": 4, "B": 10, "O": 65, "Si": 22}, "structure": {"method": "A learned potential's quench, last relaxed in r²SCAN+rVV10 by our DFT code.", "cubic_cell_side_angstrom": 11.211, "positions_angstrom": {"Al": [[5.23, 0.86, 4.73], [9.06, 0.13, 6.99], [3.27, 6.93, 9.53], [2.7, 11.02, 2.3]], "B": [[0.73, 2.06, 2.36], [0.67, 3.24, 0.15], [4.81, 1.38, 9.24], [0.94, 5.49, 2.5], [3.83, 8.59, 1.29], [5.22, 10.42, 0.57], [10.33, 10.96, 4.66], [7.88, 3.64, 11.13], [1.21, 8.82, 9.43], [5.97, 3.13, 5.59]], "O": [[0.02, 7.89, 3.39], [9.88, 2.4, 5.79], [1.4, 5.21, 3.76], [3.77, 6.51, 4.3], [8.56, 8.68, 10.71], [0.26, 2.43, 3.61], [5.95, 4.36, 4.97], [4.19, 0.13, 9.12], [10.49, 10.4, 3.42], [8.58, 1.32, 8.08], [5.57, 0.47, 0.9], [7.19, 2.67, 6.12], [5.17, 10.8, 5.84], [10.86, 5.28, 2.1], [2.93, 5.5, 10.42], [2.74, 10.59, 7.01], [6.76, 8.92, 8.79], [1.87, 5.97, 1.61], [10.31, 6.26, 5.24], [6.13, 1.54, 9.05], [2.62, 4.93, 6.08], [7.8, 11.1, 10.12], [4.11, 0.54, 3.14], [6.39, 7.01, 6.91], [4.28, 8.28, 2.51], [1.78, 2.7, 10.8], [3.45, 7.64, 0.38], [9.61, 7.09, 7.59], [3.42, 9.13, 4.89], [6.54, 3.91, 0.1], [7.54, 6.38, 4.51], [1.9, 1.29, 8.61], [4.9, 2.33, 5.56], [5.02, 2.83, 1.91], [4.91, 7.01, 9.12], [5.82, 8.23, 4.6], [8.45, 3.96, 4.25], [8.81, 4.46, 0.51], [3.9, 10.0, 0.97], [11.13, 8.72, 9.87], [6.43, 1.17, 3.46], [0.22, 0.42, 5.25], [9.14, 11.07, 5.29], [1.7, 1.16, 2.15], [4.48, 5.29, 1.33], [1.83, 10.06, 9.48], [2.15, 3.84, 8.37], [1.55, 7.2, 5.42], [4.06, 2.48, 9.56], [0.15, 2.75, 1.32], [10.12, 6.69, 0.02], [0.07, 4.36, 10.85], [10.76, 8.76, 5.89], [10.57, 9.07, 1.17], [4.52, 8.75, 7.31], [6.01, 9.5, 11.2], [8.16, 8.52, 5.84], [1.68, 9.64, 2.38], [1.91, 7.76, 8.97], [9.35, 9.84, 7.78], [1.19, 2.78, 6.1], [8.24, 2.53, 10.4], [0.19, 5.02, 7.25], [8.86, 4.63, 6.78], [6.7, 4.88, 2.5]], "Si": [[10.1, 8.29, 11.04], [5.36, 1.31, 2.29], [4.31, 8.02, 4.1], [2.46, 2.63, 9.35], [2.66, 11.08, 8.55], [0.1, 9.3, 2.57], [0.05, 7.54, 4.95], [3.17, 5.97, 0.71], [5.68, 7.92, 8.07], [6.97, 7.52, 5.48], [8.6, 3.39, 5.76], [7.16, 4.9, 4.03], [3.97, 9.84, 6.27], [7.33, 9.56, 10.17], [1.5, 4.13, 6.94], [10.04, 5.74, 6.76], [2.37, 5.93, 4.86], [7.68, 1.35, 9.42], [0.13, 2.04, 5.16], [10.25, 5.19, 0.58], [5.69, 4.23, 1.43], [9.44, 8.55, 6.85]]}}, "density": {"method": "The volume that VASP's r²SCAN+rVV10 gave after the learned potential's quench.", "known_error": "It was 4% from the measured density (root mean square) in 45 oxide glasses and dense films.", "g_per_cm3": 2.21}, "thermal_conductivity": {"method": "Calculated by the harmonic theory of Allen and Feldman, in r²SCAN+rVV10 without spin, by our plane-wave PAW DFT code. That relaxed the cell's atoms again at its volume, to 0.003 eV/Å, and found its force constants by perturbation theory, at 500 eV and Γ. They were interpolated to 4×4×4 wavevectors, with the long-ranged forces of the Born charges. A mode's diffusivity sums its couplings to the others by the heat flux, and we gave that sum's delta function a Gaussian's standard deviation of 1.6 meV, which is four spacings of the lower half of the modes. The modes have Bose–Einstein statistics, and the structure is frozen at every temperature. Anharmonicity, the long free paths of sound waves, any electrons' heat and a film's interfaces are left out.", "known_error": "It usually reads low, and it failed its check on films. For about 55 bulk oxide glasses at room temperature, it gave a median 0.8 of the measured value, and 0.65 to 1.1 for eight in ten. About a quarter of those were measured as diffusivities, which we multiplied by our own heat capacities. For 19 oxide and nitride films the median was 0.8 too, but that range was 0.5 to 1.6, and it predicted the changes between one laboratory's films no better than assuming none. In–Zn and In–Ga–Zn oxides read 0.45 to 0.75, and no oxide of Hf or Zr could be checked. Other temperatures are nearly unchecked, and the cold values can be much lower still, as Si₃N₄'s was at 100 K.", "cautions": ["Some of these results are doubtful; see the notes after them."], "at_300_k_w_per_m_k": 0.76, "along_x_y_and_z_at_300_k_w_per_m_k": [0.764, 0.837, 0.679], "by_temperature_w_per_m_k": {"100 K": 0.382, "150 K": 0.524, "200 K": 0.626, "250 K": 0.701, "300 K": 0.76, "400 K": 0.843, "500 K": 0.897, "600 K": 0.934}, "notes_on_the_results": {"cautions": ["In this cell, some interpolated modes away from Γ are imaginary, and are left out."]}}, "dielectric_response": {"method": "Perturbation theory in r²SCAN+rVV10 by our DFT code, on a shifted 2×2×2 mesh, with the ions' part from the harmonic modes at Γ. One soft mode can dominate that part in a cell.", "known_error": "These weren't themselves checked against measurements. In 356 oxide cells both constants were a median 2% above those of a method in VASP, whose static constant erred by about 25% against measured oxides. That one was 1.6 to 1.8 times too high for five of nine films with much La or Zr, and only 0.4 to 0.6 of the four highest measured constants, those of Nb₂O₅, SrTa₂O₆, LaLuO₃ and a bismuth borate.", "electronic_dielectric_constant": 2.2, "static_dielectric_constant": 4.61, "mean_born_charges_e": {"Al": 2.58, "B": 2.23, "O": -1.59, "Si": 3.22}}, "run_times": ["r²SCAN+rVV10 relaxation, perturbation theory with a field and Allen–Feldman sums in our DFT code (101 atoms): 411 s on 16 vCPUs (AMD EPYC)."]}